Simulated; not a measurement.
{"formula": "Tl2Ag2SnTe4", "space_group": "Fmm2", "property": "orbital make-up of the electronic states", "method": {"name": "r²SCAN+rVV10, with Löwdin's projections of the states", "program": "our DFT code", "known_error": "In our tests on 61 crystals, our DFT code and VASP agreed within 0.05 eV on a centre and 1 point on a share nine times in ten, but another choice of orbitals often changes a share by 10 to 60% of itself, and typically moves a centre by 0.1 eV, or by 0.3 for an early metal's d and 0.7 for a metal's p."}, "notes": ["Our DFT code projects the states on free atoms' orbitals, made orthogonal by Löwdin's method, and our own script averages over energy, so counts and shares are approximate.", "A shell's centre is the mean energy of the middle 80% of its filled states, over all its element's atoms, and its marks are the means around their 10% and 90% points. Its count includes its share of the bonds, so a formally empty shell has one too.", "Energies are from the valence-band top, and states are counted down to −12 eV, or −17 for Tl 6s, Tl 6p, Sn 5s, Sn 5p, Te 5s and Te 5p. A shell may have gaps between its marks, so its centre is a mean and needn't be a level. Weight in a distant band can pull a mark far out, and the centre too.", "The shares of the highest filled and the lowest empty state are means over any states that are degenerate with them. Those within 0.3 eV can differ, since a flatter band nearby can outweigh that state.", "The rest of the states lies in shells that aren't named, such as most elements' outer s, or in no orbital, as between the atoms. Most metals' empty p shells aren't projected on, so their neighbours' counts and shares take in part of that weight.", "These states are calculated without spin–orbit coupling, which would split Sn 5p, Te 5p and Tl 6p.", "The remaining notes are on the crystal's structure and ground state.", "r²SCAN+rVV10 puts Cu's and Ag's filled d levels too high, so such a compound's gap is typically 0.6 to 1.1 eV too narrow, and can close."], "structure": {"cell": {"a": 11.859, "b": 12.409, "c": 7.504}, "sites": [["Tl", "8b", 0.25, 0.25, 0], ["Ag", "8c", 0, 0.1136, 0.099], ["Sn", "4a", 0, 0, 0.5185], ["Te", "8c", 0, 0.1759, 0.7465], ["Te", "8d", 0.1819, 0, 0.2827]], "relaxed_in": "r²SCAN+rVV10", "starting_structure": "a calculated one, made by putting other elements into a structure from the Materials Project or the Crystallography Open Database and relaxing it with the learned potential PET-OMat"}, "values": {"filled_shells": {"Tl 6s": {"electrons_per_atom": 1.9, "centre_eV": -5.08, "lower_mark_eV": -6.5, "upper_mark_eV": -1.6}, "Tl 6p": {"electrons_per_atom": 1.1, "centre_eV": null, "lower_mark_eV": null, "upper_mark_eV": -1.1}, "Ag 4d": {"electrons_per_atom": 9.9, "centre_eV": -4.12, "lower_mark_eV": -4.9, "upper_mark_eV": -2.7}, "Sn 5s": {"electrons_per_atom": 1.4, "centre_eV": -8.05, "lower_mark_eV": -12.0, "upper_mark_eV": -4.9}, "Sn 5p": {"electrons_per_atom": 2.3, "centre_eV": null, "lower_mark_eV": null, "upper_mark_eV": -1.8}, "Te 5s": {"electrons_per_atom": 1.8, "centre_eV": -10.97, "lower_mark_eV": -12.0, "upper_mark_eV": -6.7}, "Te 5p": {"electrons_per_atom": 4.4, "centre_eV": -2.32, "lower_mark_eV": -5.4, "upper_mark_eV": -0.6}}, "shares_within_0.3_eV_of_the_valence_band_top_percent": {"Te 5p": 75, "Ag 4d": 18, "Tl 6p": 2, "Tl 6s": 1, "Sn 5p": 1, "the rest": 3}, "shares_within_0.3_eV_of_the_conduction_band_bottom_percent": {"Te 5p": 42, "Sn 5s": 22, "Tl 6p": 19, "Te 5s": 5, "Sn 5p": 1, "Ag 4d": 1, "Tl 6s": 1, "the rest": 9}, "shares_of_the_highest_filled_state_percent": {"Te 5p": 77, "Ag 4d": 19, "Tl 6p": 1, "the rest": 2}, "shares_of_the_lowest_empty_state_percent": {"Te 5p": 39, "Sn 5s": 25, "Tl 6p": 14, "Te 5s": 6, "Sn 5p": 2, "the rest": 13}}, "ground_state": {"method": "r²SCAN+rVV10", "program": "our DFT code", "energy_above_hull_meV_per_atom": 5, "magnetic_order": "none"}, "notes_on_the_results": {"notes": ["Part of Tl 6p lies far down, among the s bands, which pull its lower mark down to −11.3 eV, and can pull its centre too, which comes out at −3.89 eV, so neither is given as a value.", "Part of Sn 5p lies far down, among the s bands, which pull its lower mark down to −11.1 eV, and can pull its centre too, which comes out at −4.55 eV, so neither is given as a value."]}, "run_times": {"this_property": ["Our DFT code, r²SCAN+rVV10 single point with density of states (9 atoms, 5×5×5 k-mesh, 10×10×10 k-mesh for the density of states): 67 s on 16 vCPUs (Intel Xeon)."]}}